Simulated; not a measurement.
{"formula": "Sc3Au3Sb4", "space_group": "I-43d", "property": "band gap under pressure", "method": {"name": "r²SCAN, from cells of slightly less and more volume with the shape and atoms relaxed, at 0 K", "program": "dft", "known_error": "In our tests of r²SCAN on nine mostly stiff crystals without moments, the gap's dE/d ln V was on average 1.0 eV from the measured one and its dE/dP 7 meV per GPa, though a soft crystal's error per GPa can be many times that."}, "notes": ["The slopes leave out spin–orbit coupling, which can change them."], "caution": "Some of these results are doubtful; see the notes after them.", "structure": {"cell": {"a": 9.635}, "sites": [["Sc", "12a", 0.375, 0, 0.25], ["Au", "12b", 0.875, 0, 0.25], ["Sb", "16c", 0.0914, 0.0914, 0.0914]], "relaxed_in": "r²SCAN", "starting_structure": "a calculated one from the Alexandria database"}, "values": {"gap_slope_with_pressure_meV_per_GPa": -1.7, "gap_slope_with_log_volume_eV": 0.15, "least_direct_gap_slope_with_log_volume_eV": -1.18, "hydrostatic_bulk_modulus_GPa": 90.4}, "ground_state": {"method": "r²SCAN", "program": "dft", "energy_above_hull_meV_per_atom": 47, "band_gap_eV": 0.63, "band_gap_with_spin_orbit_eV": 0.59, "magnetic_order": "none"}, "notes_on_the_results": {"notes": ["With 2% less and more volume (steps of 0.02 in ln V), and the shape and atoms relaxed, the pressure changes by +1.89 and −1.73 GPa, which is a bulk modulus of 90.4 GPa.", "The r²SCAN gap changes by −4 meV when squeezed and by +2 meV when stretched, so dE/d ln V is 0.15 eV and dE/dP is −1.7 meV per GPa.", "The least direct gap changes by +23 meV when squeezed and by −24 meV when stretched, so its dE/d ln V is −1.18 eV and its dE/dP is 13.0 meV per GPa.", "A slope of under 1 eV in the volume is within the method's error, so even its sign is unsure.", "The remaining notes are on the crystal's structure and ground state.", "Without spin–orbit coupling, a narrow gap in r²SCAN of a compound of Sb, Te, Hg or Tl can be too wide as well as too narrow."]}, "run_times": {"this_property": ["r²SCAN relaxation in a fixed cell, 3 runs (20 atoms, 5×5×5 k-mesh): from 11 s (1 step) to 19 s (2 steps) on 16 vCPUs (AMD EPYC), summing to 47 s.", "r²SCAN single point with band energies, 3 runs (20 atoms, 4×4×4 k-mesh, bands at 11 k-points): 27 to 37 s each on 4 vCPUs (AMD EPYC), summing to 92 s.", "Together these used 19 vCPU-minutes."]}}